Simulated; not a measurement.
{"formula": "CaIrSn2", "space_group": "Cmcm", "property": "vacancy", "of": {"defect": "Ir vacancy", "charge": 0}, "method": {"name": "r²SCAN supercell, relaxed in a fixed cell", "program": "dft", "known_error": "In 25 pure metals the vacancy's energy was 0.3 eV from the measured one on average and up to 1.1 eV off; no alloy or metallic compound was checked, and of magnetic compounds only two oxides, whose O vacancies were 0.3 and 0.9 eV too high."}, "notes": ["It is in a supercell of 48 atoms that repeats every 10.9 Å.", "In the compound the chemical potential of Ir is at most its element's, and wherever it is lower, the vacancy costs less by as much.", "The values leave out spin–orbit coupling."], "structure": {"cell": {"a": 4.328, "b": 10.851, "c": 7.579}, "sites": [["Ca", "4c", 0, 0.0676, 0.25], ["Ir", "4c", 0, 0.7884, 0.25], ["Sn", "8f", 0, 0.3549, 0.0469]], "relaxed_in": "r²SCAN", "starting_structure": "a calculated one from the Materials Project"}, "values": {"formation_energy_with_its_atom_put_in_its_element_eV": 1.78, "the_same_with_no_atom_moved_eV": 1.86, "element_as": "fcc Ir (space group Fm-3m)", "change_of_net_moment_muB": 0.0}, "ground_state": {"method": "r²SCAN", "program": "dft", "energy_above_hull_meV_per_atom": 0, "magnetic_order": "none"}, "notes_on_the_results": {"notes": ["Relaxing moves the nearest atoms: 6 Sn by 0.01 Å inwards on average; 3 Ca by up to 0.10 Å inwards.", "A learned potential (PET-OMat) gave DFT its first guess, and found no other low minimum by pushing the atoms around this vacancy."]}, "run_times": {"this_property": ["The learned potential PET-OMat, relaxations of a supercell with a vacancy (47 atoms, 1 defect position): 29 s on 16 vCPUs (Intel Xeon).", "r²SCAN relaxation in a fixed cell, 2 runs (16 k-points): 56 s (48 atoms, 4 steps) and 59 s (47 atoms, 5 steps) on 16 vCPUs (Intel Xeon).", "r²SCAN single point, 4 runs (47 atoms): from 52 s (16 k-points) to 4.1 min (144 k-points) on 16 vCPUs (Intel Xeon), summing to 7.2 min.", "r²SCAN single point, 2 runs (8 atoms): 5 s (96 k-points) and 38 s (864 k-points) on 4 vCPUs.", "Together these used 2.6 vCPU-hours.", "Its runs, timed or not, include those on the perfect crystal, but not any shared ones behind its element's energy."]}}